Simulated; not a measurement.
{"formula": "Sr3Pd7Sb2", "space_group": "P2/m", "property": "relaxed structure and formation energy", "method": {"name": "r²SCAN", "program": "dft", "known_error": "On alloys and other crystals with few anions or none in our tests, it missed measured formation enthalpies by 0.05 eV per atom and volumes by 1.5% on average. Its competing phases and elements may have used any of our builds. Put on one zero, their energies agreed within 0.13 meV per atom in nine of ten, but about one magnetic run in fifty ended in another state."}, "notes": ["A learned potential took the relaxation's first steps, and DFT finished it. No distortion of lower symmetry was looked for, except any that an order of spins or orbitals brings, so the crystal may be unstable against one.", "The values with spin–orbit coupling rest on a further run, with no atom moved. All the others leave it out.", "The hull is built from a list of measured and predicted phases of these elements, in the same method. Most of those were relaxed by a learned potential and then loosely by DFT, which in a few left the potential's cell as it was.", "In our tests the cohesive energies of 22 transition metals missed by 0.4 eV per atom on average, and a compound carries its elements' errors in proportion.", "The states at the Fermi level are averaged over about 0.1 eV.", "A label such as Sr1 counts that element's sites, in the structure's order.", "The formation energy is relative to fcc Sr (ferromagnetic in r²SCAN, unlike the real metal; the moments lower that metal by about 8 meV per Sr atom), fcc Pd (ferromagnetic in r²SCAN, unlike the real metal; the moments lower that metal by about 10 meV per Pd atom) and rhombohedral Sb.", "Our list of phases has no other structure of this formula, so none was compared."], "values": {"formation_energy_eV_per_atom": -0.685, "energy_above_hull_meV_per_atom": 65, "cohesive_energy_eV_per_atom": 3.95, "band_gap_eV": 0.0, "states_at_fermi_level_per_eV_per_atom": 0.36, "unenhanced_sommerfeld_coefficient_mJ_per_K2_per_mol_of_atoms": 0.85, "density_g_per_cm3": 7.66, "volume_Å3_per_atom": 22.61, "magnetic_order": "none", "formation_energy_with_spin_orbit_eV_per_atom": -0.678, "band_gap_with_spin_orbit_eV": 0.0, "states_at_fermi_level_with_spin_orbit_per_eV_per_atom": 0.36, "dimensions_of_bonding": 3, "is_polar": false, "nearest_neighbours_Å": {"Pd–Sb": 2.56, "Pd–Pd": 2.74, "Sr–Pd": 3.07}, "neighbours": {"Sr1": "12 Pd at 3.07 to 3.40 Å", "Sr2": "9 Pd at 3.13 to 3.59 Å and 2 Sb at 3.59 Å [2 more Sb at 3.94 Å]", "Pd1": "6 Pd (2 at 2.74 and 4 at 2.82 Å), 2 Sb at 2.85 Å and 4 Sr at 3.40 Å", "Pd2": "2 Sb at 2.62 Å, 4 Pd (2 at 2.82 and 2 at 2.85 Å) and 3 Sr (1 at 3.07, 1 at 3.08 and 1 at 3.23 Å)", "Pd3": "2 Sb at 2.56 and 2.68 Å, 3 Pd (1 at 2.74 and 2 at 2.85 Å) and 4 Sr (2 at 3.13 and 2 at 3.21 Å)", "Pd4": "1 Sb at 2.62 Å, 2 Pd at 2.77 and 2.90 Å and 6 Sr (2 at 3.15, 2 at 3.49 and 2 at 3.59 Å)", "Sb": "6 Pd at 2.56 to 2.85 Å and 2 Sr at 3.59 Å [4 more Sr at 3.88 to 3.94 Å]"}, "lowest_mixture_of_other_formulas": [{"formula": "SrPd2Sb", "space_group": "Pna2_1", "share_of_atoms": 0.467, "formation_energy_eV_per_atom": -0.852, "structure_is_by_analogy": true}, {"formula": "SrPd2", "space_group": "Fd-3m", "share_of_atoms": 0.3, "formation_energy_eV_per_atom": -0.661, "structure_is_from": "the Materials Project"}, {"formula": "Sr2Pd9Sb3", "space_group": "Cmcm", "share_of_atoms": 0.233, "formation_energy_eV_per_atom": -0.657, "structure_is_by_analogy": true}], "energy_above_that_mixture_meV_per_atom": 65}, "structure": {"cell": {"a": 5.115, "b": 4.485, "c": 11.907, "beta": 96.53}, "sites": [["Sr", "1a", 0, 0, 0], ["Sr", "2m", 0.2211, 0, 0.3642], ["Pd", "1e", 0.5, 0.5, 0], ["Pd", "2m", 0.4639, 0, 0.8556], ["Pd", "2n", 0.2123, 0.5, 0.1806], ["Pd", "2n", 0.2705, 0.5, 0.5518], ["Sb", "2n", 0.2637, 0.5, 0.7716]], "relaxed_in": "r²SCAN", "before_relaxation": {"source": "a calculated one from the Alexandria database", "space_group": "P2/m", "cell": {"a": 5.174, "b": 4.514, "c": 11.99, "beta": 96.24}, "sites": [["Sr", "1a", 0, 0, 0], ["Sr", "2m", 0.2206, 0, 0.3652], ["Pd", "1e", 0.5, 0.5, 0], ["Pd", "2m", 0.466, 0, 0.8567], ["Pd", "2n", 0.2095, 0.5, 0.1822], ["Pd", "2n", 0.2639, 0.5, 0.5525], ["Sb", "2n", 0.2668, 0.5, 0.772]]}}, "notes_on_the_results": {"notes": ["No lower state came from starting with parallel spins."]}, "run_times": {"relaxation_and_ground_state": ["The learned potential PET-MAD, first guess at the structure, which DFT may not use (12 atoms): 7 s on 4 vCPUs (Intel Xeon).", "r²SCAN single point, 2 runs (12 atoms): 8 s (40 k-points, spin-polarised) and 25 s (120 k-points, light settings) on 4 vCPUs.", "r²SCAN single point, 3 runs (12 atoms): from 7 s (120 k-points, spin-polarised, light settings) to 26 s (336 k-points) on 16 vCPUs, summing to 43 s.", "r²SCAN relaxation, 2 runs (12 atoms): 17 s (144 k-points, 5 steps) and 35 s (336 k-points, 4 steps) on 16 vCPUs (Intel Xeon).", "r²SCAN single point with band energies (12 atoms, 168 k-points, bands at 232 k-points): 37 s on 16 vCPUs (Intel Xeon).", "r²SCAN single point with density of states (12 atoms, 80 k-points, 640-point k-mesh for the density of states): 25 s on 16 vCPUs (Intel Xeon).", "r²SCAN+SOC single point with density of states (12 atoms, 80 k-points, 640-point k-mesh for the density of states): 73 s on 16 vCPUs (Intel Xeon).", "Together these used 64 vCPU-minutes."]}}